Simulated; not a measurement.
{"formula": "Rb2PtH4", "space_group": "P4_2/mnm", "property": "elastic stiffness", "method": {"name": "r²SCAN, from the stresses under strains of about 1% with the atoms relaxed, at 0 K", "program": "dft", "known_error": "In our tests of r²SCAN on semiconductors and insulators without moments, the bulk modulus was typically 6% from the measured one (167 crystals), and the shear modulus 4%, mostly too high (57)."}, "notes": ["The constants are the independent ones, in Voigt's notation, with x along a and y in the plane of a and b.", "The first three moduli are a polycrystal's, as Hill's means of Reuss's and Voigt's bounds, and they give the sound speeds and the Debye temperature. The hydrostatic bulk modulus is a single crystal's, in the limit of zero pressure. The minimum conductivity is Cahill's estimate of what vibrations alone would carry in the same solid fully disordered, at high temperature, and isn't the crystal's.", "An elastically stable crystal can still have unstable vibrations.", "The values leave out spin–orbit coupling.", "The remaining notes are on the crystal's structure and ground state.", "The gap in r²SCAN is typically 20 to 30% too narrow, by our tests.", "With spin–orbit coupling a gap in r²SCAN is usually too narrow, so it needn't be nearer the real one than the gap without."], "structure": {"cell": {"a": 5.866, "c": 8.422}, "sites": [["Rb", "4d", 0, 0.5, 0.25], ["Pt", "2a", 0, 0, 0], ["H", "4e", 0, 0, 0.1957], ["H", "4f", 0.1988, 0.1988, 0]], "relaxed_in": "r²SCAN", "starting_structure": "a calculated one from the Materials Project"}, "values": {"bulk_modulus_GPa": 15.7, "shear_modulus_GPa": 7.0, "young_modulus_GPa": 18.4, "poisson_ratio": 0.31, "elastically_stable": true, "elastic_constants_GPa": {"C11": 27.6, "C12": 11.6, "C13": 10.3, "C33": 22.6, "C44": 6.2, "C66": 7.9}, "density_g_per_cm3": 4.24, "hydrostatic_bulk_modulus_GPa": 15.6, "bulk_modulus_bounds_GPa": [15.6, 15.8], "shear_modulus_bounds_GPa": [7.0, 7.1], "universal_anisotropy_index": 0.09, "bulk_over_shear_modulus": 2.23, "young_moduli_along_x_y_z_GPa": [20.8, 20.8, 17.2], "linear_compressibilities_along_x_y_z_per_TPa": [18.3, 18.3, 27.6], "longitudinal_sound_speed_km_per_s": 2.43, "transverse_sound_speed_km_per_s": 1.29, "mean_sound_speed_km_per_s": 1.44, "debye_temperature_K": 156, "minimum_lattice_thermal_conductivity_W_per_m_K": 0.37}, "ground_state": {"method": "r²SCAN", "program": "dft", "energy_above_hull_meV_per_atom": 0, "magnetic_order": "none"}, "run_times": {"this_property": ["r²SCAN relaxation in a fixed cell for the elastic constants, 4 runs (14 atoms, 64 k-points): from 6 s (3 steps) to 9 s (4 steps) on 16 vCPUs (AMD EPYC), summing to 29 s.", "r²SCAN relaxation in a fixed cell for the elastic constants (14 atoms, 64 k-points, 1 step): 10 s on 4 vCPUs (AMD EPYC).", "Together these used 8.4 vCPU-minutes."]}}